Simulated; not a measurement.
{"formula": "(O2)RhF5", "space_group": "C2/m", "property": "Bader charges", "method": {"name": "r²SCAN+rVV10, with Bader's analysis of the density", "program": "our DFT code", "known_error": "In our tests on over 100 crystals, our DFT code's and VASP's mean charges of an element differed by 0.01 e in the median, and by about 0.3 e at most, in perchlorates, where our DFT code's match a calculation with all the electrons."}, "notes": ["Sites are numbered by element in the order of the structure's list, and are given only where an element's atoms differ by 0.05 e or more.", "A Bader charge is not an oxidation state: in a salt it's usually smaller, and in an alloy it also counts how the atoms share the space.", "Our own script averages the atoms' charges, and gives any maximum of the density on a bond between two like atoms of a non-metal or metalloid to those atoms.", "Electrons between the atoms, as in an electride, count as an atom's unless the density has a maximum there.", "The remaining notes are on the crystal's structure and ground state.", "r²SCAN+rVV10 can give a metal moments that are too large, or that the real one lacks, and can choose the wrong order."], "caution": "The crystal's structure or ground state is in some doubt; see the notes after the results.", "structure": {"cell": {"a": 8.87, "b": 3.891, "c": 6.815, "beta": 113.94}, "sites": [["Rh", "2a", 0, 0, 0], ["O", "4h", 0, 0.3498, 0.5], ["F", "2b", 0, 0.5, 0], ["F", "4i", 0.1453, 0, 0.8664], ["F", "4i", 0.1719, 0, 0.2707]], "relaxed_in": "r²SCAN+rVV10", "starting_structure": "a calculated one from the Alexandria database"}, "values": {"mean_charges_e": {"Rh": 2.2, "O": 0.16, "F": -0.5}, "charges_of_unlike_sites_e": {"F1": -0.56, "F2": -0.48, "F3": -0.5}, "mean_basin_volumes_Å3": {"Rh": 9.8, "O": 12.8, "F": 14.1}}, "ground_state": {"method": "r²SCAN+rVV10", "program": "our DFT code", "energy_above_hull_meV_per_atom": 49, "magnetic_order": "ferrimagnetic"}, "notes_on_the_results": {"notes": ["The remaining notes are on the crystal's structure and ground state.", "The crystal's relaxation began in space group Immm with 8 atoms in the primitive cell, and didn't keep that symmetry.", "The crystal's O₂ or O₃ groups have unpaired electrons, which r²SCAN+rVV10 spreads into a band. The superoxides of K, Rb and Cs are really insulators (Kováčik et al., 2012, arXiv:1206.1423), and this crystal may well be one too.", "The ground state leaves out spin–orbit coupling, which is strong on Rh, and can change or remove the moments, and with them the order and any gap.", "A small strain that breaks the crystal's symmetry lowers its energy slightly, so it's probably unstable against that strain. These values are for it with its symmetry kept."]}, "run_times": {"this_property": ["Our DFT code, r²SCAN+rVV10 single point with Bader charges (8 atoms, 960 k-points, spin-polarised): 2.0 min on 4 vCPUs (Intel Xeon)."]}}